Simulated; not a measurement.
{"material": "amorphous Hf₆₀Al₁₆Zr₁₆Si₈ oxide", "nominal_atomic_percent": {"Al": 5.48, "Hf": 20.55, "O": 65.75, "Si": 2.74, "Zr": 5.48}, "how_its_cells_were_made": "The learned potential PET-MAD-S 1.6 cooled 6 melts of about 101 atoms (starting temperature 4200 to 4500 K) at 93 to 99 K/ps, with its pressure corrected to DFT's, to 45% of their starting temperature, and then to 300 K in a few ps. VASP, in r²SCAN+rVV10 without spin, then relaxed each glass's atoms and volume at 0 K. Springs kept the hot anions from pairing. So fast a quench leaves more disorder than a real glass has, and the composition may really crystallise or unmix.", "cell": "Number 5 of 6. One cell's values scatter about the glass's.", "atoms_in_the_cell": {"Al": 6, "Hf": 21, "O": 67, "Si": 3, "Zr": 5}, "structure": {"method": "A learned potential's quench, last relaxed in r²SCAN+rVV10 by our DFT code.", "cubic_cell_side_angstrom": 10.75, "positions_angstrom": {"Al": [[7.06, 10.27, 5.4], [6.81, 0.25, 10.62], [0.7, 0.05, 4.29], [4.69, 7.24, 5.15], [9.23, 4.17, 8.17], [8.9, 1.96, 0.77]], "Hf": [[5.91, 9.42, 2.52], [1.22, 4.42, 6.42], [8.41, 7.44, 6.32], [9.38, 1.89, 6.21], [7.39, 4.31, 5.86], [2.02, 5.67, 3.36], [7.01, 4.49, 0.28], [6.32, 6.63, 8.24], [2.64, 8.73, 2.46], [8.01, 7.55, 0.57], [2.87, 10.67, 0.12], [3.98, 10.37, 5.07], [4.85, 10.51, 8.25], [1.34, 2.84, 10.0], [4.65, 3.79, 8.34], [8.47, 9.92, 8.6], [1.09, 7.74, 5.86], [9.6, 6.05, 3.42], [6.9, 1.86, 3.3], [10.24, 4.88, 0.69], [0.95, 10.6, 7.77]], "O": [[6.87, 6.33, 10.17], [0.31, 3.97, 8.61], [1.58, 9.52, 1.04], [3.29, 3.62, 9.89], [5.82, 4.8, 7.1], [8.43, 0.91, 10.27], [3.33, 9.57, 9.26], [2.35, 10.43, 3.78], [1.95, 6.18, 7.08], [8.18, 5.57, 7.47], [2.11, 3.97, 4.63], [4.07, 5.73, 4.42], [5.22, 8.31, 8.37], [4.94, 0.74, 10.47], [6.76, 0.32, 1.7], [0.62, 9.89, 5.8], [10.44, 2.76, 0.4], [1.54, 8.63, 7.75], [8.73, 4.23, 9.92], [10.37, 3.99, 2.78], [10.75, 1.74, 4.47], [10.26, 7.18, 7.16], [1.41, 4.71, 0.24], [8.22, 9.5, 6.52], [0.43, 6.17, 2.16], [10.27, 10.07, 3.27], [6.25, 7.22, 6.1], [6.7, 0.1, 8.74], [1.58, 0.89, 9.42], [10.02, 3.86, 6.38], [5.94, 3.23, 9.77], [4.33, 1.78, 7.86], [4.16, 9.71, 1.53], [6.5, 7.73, 1.81], [3.06, 3.58, 7.0], [3.02, 0.06, 6.88], [9.78, 0.62, 7.66], [6.05, 3.38, 4.63], [8.04, 2.94, 7.3], [9.11, 1.56, 2.48], [1.35, 1.84, 6.85], [9.14, 7.87, 2.33], [4.58, 8.62, 3.93], [4.98, 2.33, 2.61], [8.17, 5.88, 4.85], [2.64, 1.82, 0.8], [8.43, 5.48, 1.65], [5.74, 0.21, 4.06], [7.66, 9.29, 3.94], [7.97, 7.92, 8.35], [9.78, 7.91, 4.7], [3.06, 6.87, 1.8], [7.88, 1.04, 5.14], [2.1, 7.02, 9.82], [3.45, 8.13, 6.14], [7.59, 9.31, 10.55], [5.08, 4.72, 0.84], [0.45, 5.81, 4.89], [1.87, 7.68, 4.0], [10.4, 9.41, 9.17], [4.37, 5.87, 8.98], [5.56, 10.18, 6.38], [7.37, 2.85, 1.41], [3.09, 4.25, 2.27], [3.67, 1.76, 5.19], [8.54, 3.19, 4.34], [9.84, 6.7, 10.47]], "Si": [[9.81, 2.65, 3.44], [3.03, 1.86, 6.73], [9.21, 8.94, 3.53]], "Zr": [[3.25, 5.58, 0.28], [4.5, 2.64, 0.68], [3.3, 7.63, 8.24], [0.24, 7.51, 9.06], [4.06, 3.6, 4.02]]}}, "density": {"method": "The volume that VASP's r²SCAN+rVV10 gave after the learned potential's quench.", "known_error": "It was 4% from the measured density (root mean square) in 45 oxide glasses and dense films.", "g_per_cm3": 7.38}, "thermal_conductivity": {"method": "Calculated by the harmonic theory of Allen and Feldman, in r²SCAN+rVV10 without spin, by our plane-wave PAW DFT code. That relaxed the cell's atoms again at its volume, to 0.003 eV/Å, and found its force constants by perturbation theory, at 500 eV and Γ. They were interpolated to 4×4×4 wavevectors, with the long-ranged forces of the Born charges. A mode's diffusivity sums its couplings to the others by the heat flux, and we gave that sum's delta function a Gaussian's standard deviation of 1.2 meV, which is four spacings of the lower half of the modes. The modes have Bose–Einstein statistics, and the structure is frozen at every temperature. Anharmonicity, the long free paths of sound waves, any electrons' heat and a film's interfaces are left out.", "known_error": "It usually reads low, and it failed its check on films. For about 55 bulk oxide glasses at room temperature, it gave a median 0.8 of the measured value, and 0.65 to 1.1 for eight in ten. About a quarter of those were measured as diffusivities, which we multiplied by our own heat capacities. For 19 oxide and nitride films the median was 0.8 too, but that range was 0.5 to 1.6, and it predicted the changes between one laboratory's films no better than assuming none. In–Zn and In–Ga–Zn oxides read 0.45 to 0.75, and no oxide of Hf or Zr could be checked. Other temperatures are nearly unchecked, and the cold values can be much lower still, as Si₃N₄'s was at 100 K.", "at_300_k_w_per_m_k": 0.802, "along_x_y_and_z_at_300_k_w_per_m_k": [0.821, 0.824, 0.761], "by_temperature_w_per_m_k": {"100 K": 0.366, "150 K": 0.522, "200 K": 0.645, "250 K": 0.736, "300 K": 0.802, "400 K": 0.886, "500 K": 0.934, "600 K": 0.962}}, "dielectric_response": {"method": "Perturbation theory in r²SCAN+rVV10 by our DFT code, on a shifted 2×2×2 mesh, with the ions' part from the harmonic modes at Γ. One soft mode can dominate that part in a cell.", "known_error": "These weren't themselves checked against measurements. In 356 oxide cells both constants were a median 2% above those of a method in VASP, whose static constant erred by about 25% against measured oxides. That one was 1.6 to 1.8 times too high for five of nine films with much La or Zr, and only 0.4 to 0.6 of the four highest measured constants, those of Nb₂O₅, SrTa₂O₆, LaLuO₃ and a bismuth borate.", "electronic_dielectric_constant": 3.99, "static_dielectric_constant": 16.3, "mean_born_charges_e": {"Al": 3.02, "Hf": 4.94, "O": -2.34, "Si": 3.32, "Zr": 4.96}}, "run_times": ["r²SCAN+rVV10 relaxation, perturbation theory with a field and Allen–Feldman sums in our DFT code (102 atoms): 835 s on 16 vCPUs (AMD EPYC)."]}